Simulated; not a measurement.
{"formula": "K2Co(SeO3)2", "space_group": "C2/m", "property": "electric field gradients and quadrupole couplings", "method": {"name": "r²SCAN+U (U = 2.3 eV on Co)", "program": "dft", "known_error": "In our tests on 74 crystals, none a known magnet or with a U, 83 quadrupole couplings lay typically 10% from the measured ones, but small ones can be far off, and in four salts with nearly degenerate d orbitals Fe's Mössbauer splittings were mostly 1.6 to 3 times too large."}, "notes": ["The gradients are for atoms at rest. Vzz is the tensor's principal value of largest size. A coupling is the size of eQVzz/h, for the isotope's tabulated quadrupole moment Q (Stone, IAEA, INDC(NDS)-0833, 2021). A site's number counts its element's sites in the structure's order.", "The gradients are those of the magnetic state, whose order, uneven filling of the orbitals or slight distortion can give a site a gradient or an asymmetry that the structure's symmetry forbids. Where it makes a site's atoms differ, the largest is given. An NQR line leaves out the hyperfine field of that order, which would split it.", "The remaining notes are on the crystal's structure and ground state.", "In our tests on oxides, the gap in r²SCAN with a U missed measured ones by 0.5 eV on average, and was about as often too wide as too narrow.", "r²SCAN+U can choose the wrong magnetic order, or give one to a crystal that really has none."], "caution": "The crystal's structure or ground state is in some doubt; see the notes after the results.", "structure": {"cell": {"a": 9.587, "b": 5.515, "c": 6.942, "beta": 117.13}, "sites": [["K", "4i", 0.1939, 0, 0.5824], ["Co", "2a", 0, 0, 0], ["Se", "4i", 0.3696, 0, 0.107], ["O", "4i", 0.2496, 0, 0.2266], ["O", "8j", 0.0104, 0.2579, 0.7785]], "relaxed_in": "r²SCAN+U (U = 2.3 eV on Co)", "starting_structure": "a calculated one from the Materials Project"}, "values": {"sites": {"K": {"Vzz_1e21_V_per_m2": -1.28, "asymmetry": 0.1, "isotope": "39K", "quadrupole_coupling_size_MHz": 1.87, "highest_NQR_line_MHz": 0.936}, "Co": {"Vzz_1e21_V_per_m2": 8.82, "asymmetry": 0.68, "Vzz_axis": "at 52° to its shortest bond (to O)", "isotope": "59Co", "quadrupole_coupling_size_MHz": 89.6, "highest_NQR_line_MHz": 18.3}, "Se": {"Vzz_1e21_V_per_m2": -34.5, "asymmetry": 0.01}, "O1": {"Vzz_1e21_V_per_m2": 13.5, "asymmetry": 0.14, "isotope": "17O", "quadrupole_coupling_size_MHz": 8.35, "highest_NQR_line_MHz": 2.49}, "O2": {"Vzz_1e21_V_per_m2": 13.4, "asymmetry": 0.13, "isotope": "17O", "quadrupole_coupling_size_MHz": 8.27, "highest_NQR_line_MHz": 2.47}}}, "ground_state": {"method": "r²SCAN+U", "program": "dft", "energy_above_hull_meV_per_atom": 0, "magnetic_order": "antiferromagnetic"}, "notes_on_the_results": {"notes": ["By Löwdin's projections, Co's d orbitals hold 7.22 electrons, and dxy + dx²−y² − (dxz + dyz)/2 − dz² is +0.33, with z along the axis of Vzz. These counts move charge from anions to cations, so they compare only between sites with like neighbours, and to about 0.03 electron. A positive imbalance makes Vzz more positive, but uneven p orbitals, which aren't counted, often outweigh it.", "The remaining notes are on the crystal's structure and ground state.", "The crystal's structure is within 0.1 Å of space group R-3m.", "The electrons with a U may settle in several states, and this is the lowest that a search found in this cell."]}, "run_times": {"this_property": ["r²SCAN+U single point with electric field gradients (22 atoms, 160 k-points, spin-polarised): 1.7 min on 16 vCPUs (AMD EPYC).", "r²SCAN+U single point (22 atoms, 160 k-points, spin-polarised): 1.7 min on 16 vCPUs (AMD EPYC).", "Together these used 54 vCPU-minutes."]}}